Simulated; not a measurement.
{"formula": "C12H12BiI3N2", "space_group": "P-1", "property": "orbital make-up of the electronic states", "method": {"name": "r²SCAN+rVV10, with Löwdin's projections of the states", "program": "our DFT code", "known_error": "In our tests on 61 crystals, our DFT code and VASP agreed within 0.05 eV on a centre and 1 point on a share nine times in ten, but another choice of orbitals often changes a share by 10 to 60% of itself, and typically moves a centre by 0.1 eV, or by 0.3 for an early metal's d and 0.7 for a metal's p."}, "notes": ["Our DFT code projects the states on free atoms' orbitals, made orthogonal by Löwdin's method, and our own script averages over energy, so counts and shares are approximate.", "A shell's centre is the mean energy of the middle 80% of its filled states, over all its element's atoms, and its marks are the means around their 10% and 90% points. Its count includes its share of the bonds, so a formally empty shell has one too.", "Energies are from the valence-band top, and states are counted down to −12 eV, or −17 for Bi 6s. A shell may have gaps between its marks, so its centre is a mean and needn't be a level. Weight in a distant band can pull a mark far out, and the centre too.", "The shares of the highest filled and the lowest empty state are means over any states that are degenerate with them. Those within 0.3 eV can differ, since a flatter band nearby can outweigh that state.", "The rest of the states lies in shells that aren't named, such as most elements' outer s, or in no orbital, as between the atoms.", "These states are calculated without spin–orbit coupling, which would split Bi 6p and I 5p.", "The remaining notes are on the crystal's structure and ground state.", "Without spin–orbit coupling, the gap in r²SCAN+rVV10 of a compound of Pb, Bi or Po can be far wider than the real one, as it is in PbTe and Bi₂Te₃.", "With spin–orbit coupling a gap in r²SCAN+rVV10 is usually too narrow, so it needn't be nearer the real one than the gap without."], "caution": "Some of these results are doubtful; see the notes after them.", "values": {"filled_shells": {"N 2p": {"electrons_per_atom": 3.5, "centre_eV": -4.95, "lower_mark_eV": -10.4, "upper_mark_eV": -1.9}, "H 1s": {"electrons_per_atom": 0.7, "centre_eV": -5.98, "lower_mark_eV": -10.2, "upper_mark_eV": -3.3}, "C 2p": {"electrons_per_atom": 2.8, "centre_eV": -5.24, "lower_mark_eV": -9.5, "upper_mark_eV": -1.9}, "Bi 6s": {"electrons_per_atom": 2.0, "centre_eV": -9.85, "lower_mark_eV": -12.5, "upper_mark_eV": -2.8}, "Bi 6p": {"electrons_per_atom": 2.1, "centre_eV": -3.39, "lower_mark_eV": -9.2, "upper_mark_eV": -2.1}, "I 5p": {"electrons_per_atom": 5.4, "centre_eV": -1.14, "lower_mark_eV": -2.8, "upper_mark_eV": -0.3}}, "shares_within_0.3_eV_of_the_valence_band_top_percent": {"I 5p": 88, "Bi 6s": 4, "N 2p": 3, "C 2p": 2, "Bi 6p": 1, "the rest": 2}, "shares_within_0.3_eV_of_the_conduction_band_bottom_percent": {"C 2p": 50, "Bi 6p": 16, "N 2p": 15, "I 5p": 11, "H 1s": 2, "the rest": 6}, "shares_of_the_highest_filled_state_percent": {"I 5p": 91, "Bi 6s": 3, "C 2p": 2, "N 2p": 1, "Bi 6p": 1, "the rest": 2}, "shares_of_the_lowest_empty_state_percent": {"C 2p": 48, "Bi 6p": 17, "N 2p": 14, "I 5p": 12, "H 1s": 3, "the rest": 7}}, "structure": {"cell": {"a": 9.194, "b": 9.843, "c": 10.822, "alpha": 67.88, "beta": 71.73, "gamma": 83.58}, "sites": [["N", "2i", 0.1224, 0.142, 0.1962], ["N", "2i", 0.2683, 0.2307, 0.7271], ["H", "2i", 0.0062, 0.6812, 0.8864], ["H", "2i", 0.1146, 0.4013, 0.6969], ["H", "2i", 0.1709, 0.5054, 0.0928], ["H", "2i", 0.2626, 0.9789, 0.2807], ["H", "2i", 0.2952, 0.5885, 0.6666], ["H", "2i", 0.2907, 0.4943, 0.3553], ["H", "2i", 0.3671, 0.7502, 0.2788], ["H", "2i", 0.4233, 0.5581, 0.0999], ["H", "2i", 0.4368, 0.0747, 0.7519], ["H", "2i", 0.4221, 0.3502, 0.3933], ["H", "2i", 0.4467, 0.5871, 0.8604], ["H", "2i", 0.4511, 0.1507, 0.2663], ["C", "2i", 0.0975, 0.2865, 0.145], ["C", "2i", 0.1965, 0.3895, 0.1336], ["C", "2i", 0.23, 0.3717, 0.7035], ["C", "2i", 0.248, 0.0966, 0.2374], ["C", "2i", 0.3272, 0.3432, 0.1774], ["C", "2i", 0.3317, 0.4756, 0.686], ["C", "2i", 0.3522, 0.1928, 0.2294], ["C", "2i", 0.4105, 0.1896, 0.7332], ["C", "2i", 0.4081, 0.459, 0.3187], ["C", "2i", 0.4353, 0.4487, 0.174], ["C", "2i", 0.4802, 0.4341, 0.6925], ["C", "2i", 0.4814, 0.7128, 0.2835], ["Bi", "2i", 0.0714, 0.0459, 0.7656], ["I", "2i", 0.0173, 0.7321, 0.4686], ["I", "2i", 0.1935, 0.8338, 0.0251], ["I", "2i", 0.3007, 0.9038, 0.599]], "relaxed_in": "r²SCAN+rVV10", "starting_structure": "a measured one from the Crystallography Open Database"}, "ground_state": {"method": "r²SCAN+rVV10", "program": "our DFT code", "energy_above_hull_meV_per_atom": 170, "magnetic_order": "none"}, "notes_on_the_results": {"notes": ["What a shell has below the lowest energy that is counted, as in the 2s bands of N, O and F, is left out, so its count can be short. That limit may run through a band here, so the marks and centres of N 2p and H 1s may depend on it.", "The remaining notes are on the crystal's structure and ground state.", "The ground state's band edges weren't searched for again with spin–orbit coupling, so its gap with that may be too wide."]}, "run_times": {"this_property": ["Our DFT code, r²SCAN+rVV10 single point with density of states (60 atoms, 3×3×3 k-mesh, 252-point k-mesh for the density of states): 4.7 min on 16 vCPUs (AMD EPYC)."]}}